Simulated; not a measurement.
{"formula": "K2Te", "space_group": "Fm-3m", "property": "lattice thermal conductivity", "of": {"temperature_K": 600}, "method": {"name": "the phonons' Boltzmann equation with three-phonon, four-phonon and isotope scattering, and wave-like tunnelling between branches, on forces from r²SCAN+rVV10", "program": "The DFT code, phono3py 4.13 and FourPhonon 1.3, with our own scripts for the force constants", "known_error": "In our tests near 300 K, some in PBEsol, crystals that were too anharmonic for this method or had imaginary modes came out at 0.3 to 4 times the measured value."}, "notes": ["Wavevectors q are in the reciprocal axes of the conventional cell.", "The values leave out spin–orbit coupling.", "The remaining notes are on the crystal's structure and ground state.", "The gap in r²SCAN+rVV10 is typically 20 to 30% too narrow, by our tests.", "With spin–orbit coupling a gap in r²SCAN+rVV10 is usually too narrow, so it needn't be nearer the real one than the gap without."], "caution": "Some of these results are doubtful; see the notes after them.", "values": {"conductivity_W_per_m_K": null}, "structure": {"cell": {"a": 8.12}, "sites": [["K", "8c", 0.25, 0.25, 0.25], ["Te", "4a", 0, 0, 0]], "relaxed_in": "r²SCAN+rVV10", "starting_structure": "a measured one from the Crystallography Open Database"}, "ground_state": {"method": "r²SCAN+rVV10", "program": "dft", "energy_above_hull_meV_per_atom": 0, "magnetic_order": "none"}, "notes_on_the_results": {"notes": ["The conductivity isn't settled, since in displacements as large as thermal motion's at 600 K the cubic forces are 41.6% of the harmonic ones, and we trust force constants of the lattice at rest only up to 30%. Its phonons' widths are on average 5.3% of their frequencies. The fitted force constants give no imaginary phonon.", "The solution itself came to 1.32 W/(m K), as a mean over directions. That and the figures below may be far off, and count as no values. In our tests, crystals that were too anharmonic mostly came out at 0.4 to 0.9 times their measured conductivities, but CuI at 4 times. The force constants were fitted to the forces in 70 randomly displaced supercells, with Born charges found by perturbation theory with r²SCAN.", "The heat capacity is 0.92 MJ/(m³ K). In displacements as large as classical thermal motion's, the cubic forces are 42% of the harmonic ones. The strongest bonds set that figure, which says little of a loosely held atom. Over all the modes, most of which carry little heat, the phonons' widths are on average 5.3% of their frequencies, and would be 3.0% without four-phonon scattering. Four-phonon collisions make 21% of the scattering of those that carry the heat.", "Half of the heat is carried by phonons below 33 cm⁻¹, and nine tenths below 94, in a spectrum that reaches 144. Half is carried by free paths of over 13 nm, in modes that hold 2.4% of the heat capacity. Half is carried by phonons that are faster than 1.6 km/s, and half by those that live longer than 7.0 ps. These medians follow whichever modes still carry the heat, so more scattering can raise them.", "By frequency, in steps of 20 cm⁻¹ from zero, the shares of the heat are 31, 27, 22, 7, 5 and 6%, with 2% above 120. By branch, counted from the lowest at each wavevector, the first 6 carry 29, 30, 28, 2, 2 and 4%, and the other 3 together 3%.", "These are the 8 modes with the largest shares of the heat on this mesh of 4,913 wavevectors, each with its number of equivalent wavevectors, its frequency, speed and lifetime, and their joint share: branch 2 at q = (1/17, 1/17, 1/17), ×8, 7 cm⁻¹, 1.6 km/s, 200 ps, 4.0%; branch 1 at q = (1/17, 1/17, 1/17), ×8, 7 cm⁻¹, 1.6 km/s, 200 ps, 4.0%; branch 3 at q = (1/17, 1/17, 1/17), ×8, 13 cm⁻¹, 3.1 km/s, 54 ps, 3.8%; branch 3 at q = (2/17, 0, 0), ×6, 15 cm⁻¹, 3.1 km/s, 72 ps, 3.4%; branch 2 at q = (2/17, 2/17, 0), ×12, 11 cm⁻¹, 1.6 km/s, 130 ps, 3.0%; branch 3 at q = (3/17, 1/17, 1/17), ×24, 24 cm⁻¹, 3.0 km/s, 19 ps, 2.6%; branch 1 at q = (3/17, 3/17, 1/17), ×24, 17 cm⁻¹, 1.6 km/s, 55 ps, 1.8%; branch 3 at q = (2/17, 2/17, 0), ×12, 21 cm⁻¹, 3.0 km/s, 23 ps, 1.7%. The modes nearest Γ also stand for the longer waves that the mesh misses, so their shares, and those of the lowest frequencies, depend on the mesh. The four-phonon rates are sampled at random, so the lifetime and share of a mode that is scattered mostly that way can be far off.", "It would be 34% higher without four-phonon scattering, the same with one isotope of each element, and 2% lower by relaxation times, which treat every collision as resisting the flow. Tunnelling between modes gives 6% of it, or 0.07 W/(m K), which is left out of the shares of the heat above. Our own correction for the longest sound waves, which phono3py's mesh samples poorly, gives 8% of the conductivity. In grains of 100 nm, whose walls scatter every phonon, it is 0.99 W/(m K), or 75% as much. That includes 0.07 W/(m K) of tunnelling, which was calculated again with the walls' scattering added to the modes' widths. Of the heat in those grains, tunnelling aside, half is carried below 42 cm⁻¹ and nine tenths below 101, and the lowest three branches carry 83%. Tunnelling isn't calculated again for the mean values without four-phonon scattering and with one isotope of each element, but is held at 0.07 W/(m K).", "By the fitted force constants, the lowest optical mode at Γ is 111 cm⁻¹, with 62% of its kinetic energy on K and 38% on Te; and the lowest mode of the waves that double the cell, at L, is 39 cm⁻¹, moving the atoms mostly across the wavevector, with 73% of its kinetic energy on Te and 27% on K. Under 40 cm⁻¹ the fit can be off by tens of cm⁻¹, and can hide a weak instability. A mode can be low because its atoms are heavy, so these shares needn't show which atom is held most loosely.", "At 600 K its phonons are strongly damped. Heat then also shifts their frequencies, which is left out, and can change the value by a third or more.", "A separate calculation of its harmonic spectrum, by frozen waves, found no imaginary mode at its own wavevectors."]}, "run_times": {"this_property": ["Drawing of randomly displaced supercells: 1 s on 4 vCPUs (AMD EPYC).", "r²SCAN+rVV10 single point, 34 runs: from 12 s (18 atoms, 2×2×2 k-mesh) to 24 s (30 atoms, 4 k-points) on 4 vCPUs (AMD EPYC), summing to 11 min.", "r²SCAN+rVV10 single point, 40 runs: from 7 s (27 atoms, 2×2×2 k-mesh) to 20 s (30 atoms, 18 k-points) on 16 vCPUs (AMD EPYC), summing to 7.5 min.", "r²SCAN DFPT permittivity and Born charges with their ground state (3 atoms, 5×5×5 k-mesh, further k-points of its own for the field's response): 7 s on 4 vCPUs (AMD EPYC).", "phono3py and FourPhonon, phonon Boltzmann transport with three-phonon scattering and randomly sampled four-phonon processes, after a fit of force constants to given forces (3 atoms, 4,913 three-phonon q-points): 85 s on 16 vCPUs (AMD EPYC).", "Together these used 3.1 vCPU-hours."]}}